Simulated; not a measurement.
{"formula": "C16H16N4O4", "space_group": "P-1", "property": "refractive index and optical absorption", "method": {"name": "r²SCAN+rVV10 by independent particles, moved to HSE06's gap, without excitons, local fields, phonons or spin–orbit coupling", "program": "dft", "known_error": "In our tests on three crystals of molecules or rare-gas atoms the refractive index was 6 to 9% too high, partly because their relaxed cells are denser than the measured ones."}, "notes": ["Local fields, which are strong in a molecule or a molecular ion, would lower the index most along its bonds, and can halve the birefringence, though they hardly changed a carbonate's.", "The onsets rest on HSE06's gap, which is too narrow in such crystals, and leave out excitons, which lower a real edge and so take back much of that error, or reverse it. In our two tests, that gap lay 0.3 and 0.4 eV above the measured edge of absorption.", "Coordinates of k are in the reciprocal axes of the conventional cell.", "The remaining notes are on the crystal's structure and ground state.", "In a crystal of molecules, the gap in r²SCAN+rVV10 was typically 35 to 45% narrower than by G₀W₀ in our tests."], "structure": {"cell": {"a": 5.313, "b": 7.947, "c": 8.822, "alpha": 71.56, "beta": 79.37, "gamma": 72.93}, "sites": [["C", "2i", 0.0465, 0.311, 0.0316], ["C", "2i", 0.0499, 0.8111, 0.5315], ["C", "2i", 0.1295, 0.0734, 0.578], ["C", "2i", 0.1353, 0.5721, 0.0758], ["C", "2i", 0.1781, 0.8837, 0.6089], ["C", "2i", 0.1799, 0.3831, 0.1065], ["C", "2i", 0.273, 0.1511, 0.6562], ["C", "2i", 0.2827, 0.6487, 0.1563], ["H", "2i", 0.0832, 0.1639, 0.055], ["H", "2i", 0.0933, 0.6637, 0.555], ["H", "2i", 0.3197, 0.7905, 0.691], ["H", "2i", 0.3026, 0.9495, 0.8719], ["H", "2i", 0.3212, 0.2927, 0.1896], ["H", "2i", 0.2922, 0.3785, 0.4662], ["H", "2i", 0.4177, 0.3667, 0.6407], ["H", "2i", 0.4908, 0.108, 0.8373], ["O", "2i", 0.2853, 0.815, 0.0971], ["O", "2i", 0.3956, 0.5425, 0.2786], ["N", "2i", 0.3094, 0.3166, 0.5858], ["N", "2i", 0.3716, 0.0552, 0.7932]], "relaxed_in": "r²SCAN+rVV10", "starting_structure": "a measured one from the Crystallography Open Database"}, "values": {"refractive_index_at_long_wavelengths": 1.85, "electronic_permittivity": 3.41, "refractive_index_at_589_nm": 1.91, "refractive_index_at_589_nm_by_polarisation": {"at 48° from a": 1.54, "at 44° from b": 2.04, "at 43° from a": 2.09}, "birefringence_at_long_wavelengths": 0.481, "birefringence_at_589_nm": 0.549, "abbe_number": 18, "onset_of_direct_absorption_at_1_per_μm_eV": 3.7, "onset_above_band_gap_eV": 0.09, "onset_of_direct_absorption_at_10_per_μm_eV": 4.02, "direct_absorption_at_589_nm_per_μm": 0, "efficiency_of_an_ideal_solar_cell_0.5_μm_thick_by_direct_absorption_percent": 0.6}, "ground_state": {"method": "r²SCAN+rVV10", "program": "dft", "energy_above_hull_meV_per_atom": 134, "magnetic_order": "none"}, "notes_on_the_results": {"notes": ["Every transition is moved up by 0.79 eV, which makes the least direct gap 3.64 eV, as in HSE06. The band gap in HSE06 is 3.61 eV, and without phonons nothing is absorbed between the two.", "The transition across r²SCAN+rVV10's least direct gap, at the zone-boundary point k = (0.5, 0.5, 0.5), is weak: its Kane energy 2|p|²/m is 0.02 eV, as a mean over polarisations. The first transition at that point whose mean Kane energy is 1 eV or more lies 1.02 eV higher.", "Some polarisation reaches 1 per μm at 3.69 eV, and at 3.89 eV all of them do, a spread of 0.20 eV. The first polarisation lies at 41° from b and the last at 32° from a, 88° apart.", "Up to 11 eV, the mean ε₂, smoothed by 0.1 eV, has peaks of 1.1 at 4.1 eV, 4.7 at 4.8 eV, 4.6 at 6.2 eV and 1.5 at 8.6 eV.", "The remaining notes are on the crystal's structure and ground state.", "Its volume ends 7% smaller than in the measured structure from which it began. The calculation leaves out thermal and zero-point expansion."]}, "run_times": {"this_property": ["HSE06 single point (40 atoms, 32 k-points): 13 s on 16 vCPUs (AMD EPYC).", "r²SCAN+rVV10 single point with independent-particle optics (40 atoms, 60 k-points, 30-point k-mesh for the optics, 150 bands, k·p interpolation between the k-points): 23 s on 16 vCPUs (AMD EPYC).", "r²SCAN+rVV10 single point with independent-particle optics (40 atoms, 60 k-points, 1 k-point for the optics, 54 empty bands): 20 s on 16 vCPUs (AMD EPYC).", "Together these used 15 vCPU-minutes."]}}